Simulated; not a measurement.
{"formula": "TaMo3", "space_group": "Immm", "property": "electron–phonon coupling and superconductivity", "method": {"name": "Harmonic phonons and their coupling to the electrons by linear response in r²SCAN, without spin–orbit coupling, and then the isotropic Eliashberg equations, with an assumed μ* of 0.13, the conventional value (arXiv:cond-mat/9604124), which we take at the phonons' root mean square energy", "program": "dft", "known_error": "In our tests on 39 superconductors it gave 0.3 to 5.5 times the measured transition temperature, and typically 1.3 times, on 20 its λ was typically 1.5 times the value inferred from experiment, and a few metals that hardly superconduct, or don't, got transitions of up to 12 K."}, "notes": ["The mesh of phonons stands for a supercell 11 Å wide. The electrons' smearing of 0.4 eV, with which the phonons were calculated, can hide a weak charge-density wave. For the sums over the Fermi surface, the phonons and their coupling were interpolated onto a much denser mesh.", "With an eighth of the points on the mesh for the Fermi surface, λ comes out within 1%. The full mesh's density of states is within 3% of the converged one. The phonons' own mesh wasn't refined. At q = (0, 0.5, 0.5) and q = (0.5, 0, 0.5) in the reciprocal axes of the cell that is given, where a distortion would double the primitive cell, the phonons are merely interpolated, so an instability there could be missed.", "Spin–orbit coupling is left out, which may matter with Ta.", "A transition temperature of zero means that none was found down to 0.1 K."], "values": {"electron_phonon_coupling_lambda": 0.24, "lambda_by_the_element_that_moves": {"Ta": 0.06, "Mo": 0.18}, "three_lowest_branches_share_of_lambda_percent": 26, "most_strongly_coupled_share_of_the_zone_that_gives_half_of_lambda_percent": 41, "superconducting_temperature_K": 0.0, "superconducting_temperature_at_other_mu_star_K": {"0.10": 0, "0.16": 0}, "superconducting_temperature_anisotropic_K": 0.0, "sommerfeld_coefficient_with_phonon_enhancement_mJ_per_K2_per_mol_of_formula_units": 4.9, "states_of_both_spins_at_fermi_level_per_eV_per_atom": 0.42, "plasma_energy_eV": 7.2, "root_mean_square_fermi_speed_1e6_m_per_s": 0.86, "coupling_weighted_logarithmic_mean_phonon_energy_meV": 22, "coupling_weighted_root_mean_square_phonon_energy_meV": 24, "lambda_times_mean_square_phonon_energy_meV2": 130, "phonon_energy_below_which_half_of_lambda_lies_meV": 24, "highest_phonon_energy_meV": 33}, "structure": {"cell": {"a": 3.184, "b": 4.501, "c": 9.013}, "sites": [["Ta", "2a", 0, 0, 0], ["Mo", "2c", 0.5, 0.5, 0], ["Mo", "4j", 0.5, 0, 0.2538]], "relaxed_in": "r²SCAN", "starting_structure": "a calculated one, made by putting other elements into a structure from the Materials Project or the Crystallography Open Database and relaxing it with the learned potential PET-OMat"}, "ground_state": {"method": "r²SCAN", "program": "dft", "energy_above_hull_meV_per_atom": 10, "magnetic_order": "none"}, "notes_on_the_results": {"notes": ["The remaining notes are on the crystal's structure and ground state.", "Another structure of this formula, one from Alexandria in space group Imma, lies 8 meV per atom below the crystal."]}, "run_times": {"this_property": ["r²SCAN single point (4 atoms, 128 k-points): 3 s on 4 vCPUs (Intel Xeon 6975P-C).", "r²SCAN relaxation, 2 runs (4 atoms, 4 steps): 9 s (512 k-points) and 26 s (3,456 k-points) on 4 vCPUs.", "r²SCAN DFPT electron–phonon coupling with its ground state, Boltzmann resistivity and Eliashberg equations (4 atoms, 432 k-points, 16-point q-mesh, 8,192-point fine k- and q-mesh): 58 min on 16 vCPUs (Intel Xeon).", "Together these used 15 vCPU-hours."]}}